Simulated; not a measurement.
{"formula": "Ti4NbPt5", "space_group": "P4/mmm", "property": "magnetic ordering temperature, exchange couplings and magnons", "method": {"name": "r²SCAN linear response, with a classical Monte Carlo", "program": "The DFT code and UppASD 6.0.2"}, "notes": ["The spins are turned slightly, with all the electrons free to relax, and the energy is mapped on E = −Σ J e·e over pairs of unit vectors, so a positive J favours parallel spins.", "The Curie–Weiss temperature is much rougher than an ordering temperature, and can have the wrong sign where couplings compete.", "A coupling's neighbours are the number of such pairs that an atom of its first site has, on average.", "An element's sites are numbered as they come in the structure.", "The values leave out spin–orbit coupling.", "The remaining notes are on the crystal's structure and ground state.", "r²SCAN can give a metal moments that are too large, or that the real one lacks, and can choose the wrong order."], "caution": "Some of these results are doubtful; see the notes after them.", "structure": {"cell": {"a": 2.812, "c": 19.628}, "sites": [["Ti", "2g", 0, 0, 0.2032], ["Ti", "2g", 0, 0, 0.4011], ["Nb", "1a", 0, 0, 0], ["Pt", "1d", 0.5, 0.5, 0.5], ["Pt", "2h", 0.5, 0.5, 0.1046], ["Pt", "2h", 0.5, 0.5, 0.3026]], "relaxed_in": "r²SCAN", "starting_structure": "a calculated one from the Alexandria database"}, "values": {"neel_temperature_K": 141, "mean_field_temperature_K": 348, "curie_weiss_temperature_K": 283, "model_keeps_the_order": true, "magnon_bandwidth_meV": 659, "fastest_magnon_speed_km_per_s": 8.5, "mean_spins_with_what_they_induce_μB": {"Ti1": 0.71, "Ti2": 0.72}, "chief_couplings": [{"pair": "Ti1–Ti1", "distance_Å": 2.81, "neighbours": 4, "spins": "parallel", "J_meV": 29.6}, {"pair": "Ti1–Ti1", "distance_Å": 3.98, "neighbours": 4, "spins": "parallel", "J_meV": -5.6}, {"pair": "Ti1–Ti1", "distance_Å": 5.62, "neighbours": 4, "spins": "parallel", "J_meV": -2.7}, {"pair": "Ti1–Ti1", "distance_Å": 8.44, "neighbours": 4, "spins": "parallel", "J_meV": -1.9}, {"pair": "Ti1–Ti1", "distance_Å": 8.46, "neighbours": 4, "spins": "opposed", "J_meV": 0.37}, {"pair": "Ti2–Ti2", "distance_Å": 2.81, "neighbours": 4, "spins": "parallel", "J_meV": 29.4}, {"pair": "Ti2–Ti2", "distance_Å": 3.88, "neighbours": 1, "spins": "opposed", "J_meV": -1.5}, {"pair": "Ti2–Ti2", "distance_Å": 3.98, "neighbours": 4, "spins": "parallel", "J_meV": -5.6}, {"pair": "Ti2–Ti2", "distance_Å": 5.62, "neighbours": 4, "spins": "parallel", "J_meV": -2.9}, {"pair": "Ti1–Ti2", "distance_Å": 3.89, "neighbours": 1, "spins": "opposed", "J_meV": -0.6}]}, "ground_state": {"method": "r²SCAN", "program": "dft", "energy_above_hull_meV_per_atom": 14, "magnetic_order": "antiferromagnetic", "kind_of_order_is_decided_in_this_method": false}, "notes_on_the_results": {"notes": ["In this calculation it is a metal.", "All of one atom's couplings add up to: Ti1 +87.3, Ti2 +91.6 meV. In such a sum each counts as positive where it favours this order. The model fades them out between 12 and 24 Å, and each sum is of the faded ones, though the chief couplings are given whole. In the model, parallel spins lie 8.1 meV per spin above this order, with the structure held.", "In the model this order is stable against every small turn, so no spiral, canting or other order lies lower.", "Moments this small change their size as they turn, which the model leaves out, so the temperatures may be wrong by a factor of two or more. Couplings that oppose this order cancel 37% of those that favour it. The Monte Carlo's figure is sensitive to errors in that share.", "The magnons are from linear spin-wave theory without anisotropy. The long waves' speed in the slowest direction couldn't be settled. The higher magnons would be broadened by the electrons' spin flips. The model holds these small moments at a fixed size, so its magnons may be far off.", "The response is on a k-mesh of 648 points, with a smearing of 0.1 eV.", "A metal's distant couplings converge slowly. In our test on 142 metals of up to 16 atoms, by the force theorem, a k-mesh 1.5 times as fine, with the couplings faded out by 36 Å, changed the mean-field temperature by a median 1%. It changed those stiffnesses and magnon speeds that we would give as values by a median 3%, and one in ten by over 14%, and it reversed the order's stability against small turns in 9 of the metals.", "The remaining notes are on the crystal's structure and ground state.", "The magnetic order is undecided, since the lowest states are too close to rank with confidence."]}, "run_times": {"this_property": ["r²SCAN single point (10 atoms, 98 k-points, spin-polarised, light settings): 19 s on 4 vCPUs (AMD EPYC).", "r²SCAN single point with exchange couplings (10 atoms, 648 k-points, spin-polarised): 8.1 min on 16 vCPUs (Intel Xeon).", "UppASD, classical Heisenberg Monte Carlo temperature scan with the model's ground state and spin waves (4 spins and 2,979 couplings per cell, supercells of some thousands of spins): 13 min on 4 vCPUs (AMD EPYC).", "Together these used 3.0 vCPU-hours."]}}